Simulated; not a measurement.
{"formula": "C8H20I4N2O2Pb", "space_group": "C2/c", "property": "Bader charges", "method": {"name": "r²SCAN+rVV10, with Bader's analysis of the density", "program": "our DFT code", "known_error": "In our tests on over 100 crystals, our DFT code's and VASP's mean charges of an element differed by 0.01 e in the median, and by about 0.3 e at most, in perchlorates, where our DFT code's match a calculation with all the electrons."}, "notes": ["Sites are numbered by element in the order of the structure's list, and are given only where an element's atoms differ by 0.05 e or more.", "A Bader charge is not an oxidation state: in a salt it's usually smaller, and in an alloy it also counts how the atoms share the space.", "Our own script averages the atoms' charges, and gives any maximum of the density on a bond between two like atoms of a non-metal or metalloid to those atoms.", "The values leave out spin–orbit coupling.", "The remaining notes are on the crystal's structure and ground state.", "The gap in r²SCAN+rVV10 is typically 20 to 30% too narrow, by our tests.", "With spin–orbit coupling a gap in r²SCAN+rVV10 is usually too narrow, so it needn't be nearer the real one than the gap without."], "caution": "The crystal's structure or ground state is in some doubt; see the notes after the results.", "structure": {"cell": {"a": 9.364, "b": 8.667, "c": 23.023, "beta": 94.58}, "sites": [["N", "8f", 0.0821, 0.2147, 0.1111], ["H", "8f", 0.007, 0.0988, 0.183], ["H", "8f", 0.0395, 0.318, 0.1243], ["H", "8f", 0.0662, 0.0223, 0.6273], ["H", "8f", 0.0848, 0.1775, 0.5246], ["H", "8f", 0.1194, 0.3177, 0.0309], ["H", "8f", 0.1386, 0.1133, 0.0335], ["H", "8f", 0.1422, 0.2964, 0.4681], ["H", "8f", 0.1884, 0.2117, 0.127], ["H", "8f", 0.1984, 0.0269, 0.8763], ["H", "8f", 0.2064, 0.1768, 0.3813], ["Pb", "4e", 0, 0.6085, 0.25], ["C", "8f", 0.0057, 0.0817, 0.136], ["C", "8f", 0.0737, 0.2104, 0.046], ["C", "8f", 0.081, 0.1924, 0.4775], ["C", "8f", 0.1451, 0.0743, 0.3924], ["O", "8f", 0.1448, 0.06, 0.4539], ["I", "8f", 0.0537, 0.3962, 0.8896], ["I", "8f", 0.2372, 0.3427, 0.2514]], "relaxed_in": "r²SCAN+rVV10", "starting_structure": "a measured one from the Crystallography Open Database"}, "values": {"mean_charges_e": {"N": -1.1, "H": 0.14, "Pb": 1.01, "C": 0.38, "O": -1.12, "I": -0.62}, "charges_of_unlike_sites_e": {"H1": 0.09, "H2": 0.45, "H3": 0.07, "H4": 0.06, "H5": 0.08, "H6": 0.09, "H7": 0.04, "H8": 0.45, "H9": 0.05, "H10": 0.04, "C1": 0.26, "C2": 0.25, "C3": 0.5, "C4": 0.51}, "mean_basin_volumes_Å3": {"N": 10.3, "H": 6.0, "Pb": 26.5, "C": 7.7, "O": 14.8, "I": 51.4}}, "ground_state": {"method": "r²SCAN+rVV10", "program": "our DFT code", "energy_above_hull_meV_per_atom": 132, "magnetic_order": "none"}, "notes_on_the_results": {"notes": ["The remaining notes are on the crystal's structure and ground state.", "The ground state's band edges weren't searched for again with spin–orbit coupling, so its gap with that may be too wide."]}, "run_times": {"this_property": ["Our DFT code, r²SCAN+rVV10 single point with Bader charges (74 atoms, 50 k-points): 47 s on 16 vCPUs (AMD EPYC)."]}}